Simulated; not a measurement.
{"material": "amorphous Al₄₃Ge₄₂Si₁₀Ga₅ oxide", "nominal_atomic_percent": {"Al": 15.58, "Ga": 1.81, "Ge": 15.22, "O": 63.77, "Si": 3.62}, "how_its_cells_were_made": "The learned potential PET-MAD-S 1.6 cooled 6 melts of about 101 atoms (starting temperature 3300 to 3800 K) at 72 to 84 K/ps, with its pressure corrected to DFT's, to 45% of their starting temperature, and then to 300 K in a few ps. VASP, in r²SCAN+rVV10 without spin, then relaxed each glass's atoms and volume at 0 K. Springs kept the hot anions from pairing. So fast a quench leaves more disorder than a real glass has, and the composition may really crystallise or unmix.", "cell": "Number 1 of 6. One cell's values scatter about the glass's.", "atoms_in_the_cell": {"Al": 16, "Ga": 2, "Ge": 15, "O": 65, "Si": 4}, "structure": {"method": "A learned potential's quench, last relaxed in r²SCAN+rVV10 by our DFT code.", "cubic_cell_side_angstrom": 10.938, "positions_angstrom": {"Al": [[8.78, 2.99, 1.38], [0.79, 8.68, 8.1], [5.1, 0.27, 9.38], [6.62, 2.6, 9.91], [7.74, 10.63, 10.84], [10.83, 5.64, 7.63], [6.19, 10.23, 6.41], [5.21, 1.58, 5.28], [3.65, 7.45, 1.24], [7.98, 4.22, 7.15], [6.6, 7.1, 7.38], [5.2, 4.77, 5.99], [10.8, 10.42, 6.13], [0.03, 7.33, 10.31], [2.48, 6.03, 4.91], [0.57, 1.77, 0.62]], "Ga": [[5.92, 3.17, 3.1], [4.18, 4.39, 0.58]], "Ge": [[7.76, 7.7, 10.3], [5.41, 6.55, 3.38], [9.4, 3.14, 9.23], [2.32, 10.21, 2.24], [2.43, 1.4, 6.88], [10.82, 7.4, 5.12], [7.73, 8.46, 4.6], [3.74, 3.19, 8.48], [8.44, 1.44, 5.78], [2.86, 8.98, 10.02], [1.29, 4.54, 9.98], [7.07, 5.2, 1.04], [7.3, 0.56, 3.02], [10.59, 1.09, 3.28], [3.12, 1.99, 2.18]], "O": [[3.6, 0.37, 1.77], [7.94, 10.73, 1.64], [5.74, 1.27, 3.56], [3.1, 4.11, 10.01], [5.57, 10.36, 7.98], [1.94, 2.72, 1.15], [0.21, 10.41, 7.98], [9.44, 8.22, 4.38], [1.16, 4.65, 8.27], [2.35, 2.07, 8.49], [3.65, 5.74, 1.58], [6.92, 9.17, 10.42], [9.38, 7.6, 10.91], [7.49, 3.15, 8.45], [0.91, 0.35, 2.05], [4.03, 1.97, 6.55], [7.11, 10.03, 4.19], [7.37, 2.46, 2.24], [4.41, 5.89, 4.73], [0.12, 10.89, 4.49], [4.9, 7.13, 7.59], [8.68, 4.73, 1.38], [6.03, 4.11, 10.93], [2.42, 8.8, 1.26], [3.84, 7.63, 10.46], [10.01, 1.77, 8.37], [8.76, 1.19, 3.97], [3.59, 10.53, 9.96], [6.8, 5.43, 6.58], [4.95, 2.19, 9.26], [9.15, 10.66, 9.84], [1.27, 7.06, 4.14], [4.35, 4.42, 7.47], [10.32, 6.0, 6.01], [7.01, 8.55, 6.29], [8.38, 2.69, 10.62], [8.61, 3.14, 5.92], [2.79, 2.0, 3.91], [1.05, 8.8, 9.98], [2.44, 6.43, 6.61], [0.33, 8.68, 6.3], [4.69, 7.89, 2.61], [2.61, 8.52, 8.15], [5.55, 3.38, 4.93], [2.09, 4.4, 4.65], [10.86, 7.17, 8.51], [4.72, 10.71, 5.36], [6.74, 6.78, 0.53], [9.43, 4.64, 8.21], [4.48, 3.06, 1.88], [2.59, 9.79, 3.88], [1.19, 2.26, 6.02], [6.75, 1.02, 6.08], [3.68, 8.47, 5.77], [10.92, 3.36, 10.44], [2.23, 10.69, 6.32], [7.64, 6.97, 8.73], [0.99, 5.98, 10.87], [6.12, 5.05, 2.59], [0.22, 2.71, 3.72], [6.97, 7.02, 4.01], [6.5, 0.86, 10.36], [0.62, 0.68, 10.26], [10.04, 1.84, 1.66], [9.16, 0.04, 6.44]], "Si": [[3.46, 7.57, 7.11], [1.56, 2.92, 4.58], [3.3, 9.94, 5.28], [10.44, 0.38, 9.17]]}}, "density": {"method": "The volume that VASP's r²SCAN+rVV10 gave after the learned potential's quench.", "known_error": "It was 4% from the measured density (root mean square) in 45 oxide glasses and dense films.", "g_per_cm3": 3.57}, "thermal_conductivity": {"method": "Calculated by the harmonic theory of Allen and Feldman, in r²SCAN+rVV10 without spin, by our plane-wave PAW DFT code. That relaxed the cell's atoms again at its volume, to 0.003 eV/Å, and found its force constants by perturbation theory, at 500 eV and Γ. They were interpolated to 4×4×4 wavevectors, with the long-ranged forces of the Born charges. A mode's diffusivity sums its couplings to the others by the heat flux, and we gave that sum's delta function a Gaussian's standard deviation of 1.3 meV, which is four spacings of the lower half of the modes. The modes have Bose–Einstein statistics, and the structure is frozen at every temperature. Anharmonicity, the long free paths of sound waves, any electrons' heat and a film's interfaces are left out.", "known_error": "It usually reads low, and it failed its check on films. For about 55 bulk oxide glasses at room temperature, it gave a median 0.8 of the measured value, and 0.65 to 1.1 for eight in ten. About a quarter of those were measured as diffusivities, which we multiplied by our own heat capacities. For 19 oxide and nitride films the median was 0.8 too, but that range was 0.5 to 1.6, and it predicted the changes between one laboratory's films no better than assuming none. In–Zn and In–Ga–Zn oxides read 0.45 to 0.75, and no oxide of Hf or Zr could be checked. Other temperatures are nearly unchecked, and the cold values can be much lower still, as Si₃N₄'s was at 100 K.", "at_300_k_w_per_m_k": 0.825, "along_x_y_and_z_at_300_k_w_per_m_k": [0.776, 0.911, 0.787], "by_temperature_w_per_m_k": {"100 K": 0.414, "150 K": 0.574, "200 K": 0.686, "250 K": 0.766, "300 K": 0.825, "400 K": 0.902, "500 K": 0.946, "600 K": 0.974}}, "dielectric_response": {"method": "Perturbation theory in r²SCAN+rVV10 by our DFT code, on a shifted 2×2×2 mesh, with the ions' part from the harmonic modes at Γ. One soft mode can dominate that part in a cell.", "known_error": "These weren't themselves checked against measurements. In 356 oxide cells both constants were a median 2% above those of a method in VASP, whose static constant erred by about 25% against measured oxides. That one was 1.6 to 1.8 times too high for five of nine films with much La or Zr, and only 0.4 to 0.6 of the four highest measured constants, those of Nb₂O₅, SrTa₂O₆, LaLuO₃ and a bismuth borate.", "electronic_dielectric_constant": 2.79, "static_dielectric_constant": 8.1, "mean_born_charges_e": {"Al": 2.8, "Ga": 2.88, "Ge": 3.32, "O": -1.74, "Si": 3.23}}, "run_times": ["r²SCAN+rVV10 relaxation, perturbation theory with a field and Allen–Feldman sums in our DFT code (102 atoms): 398 s on 16 vCPUs (AMD EPYC)."]}